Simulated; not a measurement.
{"formula": "AlSb", "space_group": "F-43m", "property": "the gap's shift by zero-point motion and by warming, and its slope", "method": {"name": "the gap with temperature, starting from the crystal as relaxed in r²SCAN+rVV10", "program": "VASP 6.6.1; our DFT code; the learned potential PET-OMAD; the learned potential PET-MAD", "settings": {"functional": "r2SCAN"}, "run_in": "r²SCAN", "by_quantity": ["band gap: r²SCAN+rVV10's gap plus its shift to 300 K, by r²SCAN's harmonic phonons, and in part a learned potential's expansion of a structure that it relaxed and DFT didn't", "slope of the gap with temperature, zero-point shift of the gap: r²SCAN's harmonic phonons, and in part a learned potential's expansion of a structure that it relaxed and DFT didn't"], "in_general": "Second-order perturbation theory (Allen, Heine and Cardona, non-adiabatic) shifts the ground state's band edges by PBEsol's or r²SCAN's harmonic phonons, corrected for long polar waves. Thermal expansion comes from a learned potential, which relaxes the crystal itself, and its effect from the ground state's method. Anharmonicity, spin–orbit coupling and excitons are omitted. PBE's zero-point shifts mostly lie within 25% of measured ones (Miglio and others, 2020), and slopes are usually too gentle. A run that names no functional takes r²SCAN where the tool allows that for the crystal, and otherwise PBEsol. In our tests on 15 crystals, r²SCAN's zero-point shifts were 40% over measured ones at the median. PBEsol's shifts are ABINIT's or Quantum ESPRESSO 7.5's, with our own pseudopotentials. r²SCAN's are VASP's, from displaced supercells. Our scripts join the sums and work out α, the expansion, supercells' force constants and, outside ABINIT, the longest waves."}, "values": {"zero-point_shift_of_the_gap_with_r²SCAN's_phonons_in_meV": -49, "shift_of_the_gap_at_300_K_from_the_static_crystal's_with_r²SCAN's_phonons_in_meV": -128, "change_of_the_gap_with_temperature_near_300_K_with_r²SCAN's_phonons_in_meV/K": -0.359, "change_of_the_gap_with_temperature_near_300_K_at_a_fixed_lattice_with_r²SCAN's_phonons_in_meV/K": -0.368, "zero-point_shift_of_the_gap_at_a_fixed_lattice_with_r²SCAN's_phonons_in_meV": -54, "shift_of_the_gap_at_300_K_at_a_fixed_lattice_with_r²SCAN's_phonons_in_meV": -133, "band_gap_at_300_K_with_r²SCAN's_phonons_in_eV": 1.31, "Fröhlich_coupling_α_of_the_more_strongly_coupled_carrier_with_r²SCAN's_phonons": 0.1}, "structure": {"cell": {"a": 6.159}, "sites": [["Al", "4a", 0, 0, 0], ["Sb", "4c", 0.25, 0.25, 0.25]], "relaxed_in": "r²SCAN+rVV10", "starting_structure": "a measured one from the Crystallography Open Database"}, "notes_on_the_results": {"notes": ["The gap with temperature, by the non-adiabatic theory of Allen, Heine and Cardona in VASP, with r²SCAN's electrons and harmonic phonons in the ground state's own cell. Between the ground state's band edges this calculation has a gap of 1.47 eV.", "At a fixed lattice, zero-point motion moves the valence edge (at Γ) by +27 meV and the conduction edge (at a point near k = (0.89, 0, 0)) by −27, and so the gap by −54. At 300 K these are +69, −64 and −133 meV.", "For comparison, the long-range field of polar phonons alone would bind a hole by 5 meV (α = 0.13, with ⟨√m⟩² = 0.43 electron masses), and an electron by 5 meV (α = 0.12, with ⟨√m⟩² = 0.37 electron masses). That is Fröhlich's αħω, with ε∞ = 10.2, ε₀ = 11.4 and a mean polar phonon of 42 meV. The Born charges and ε∞ are by perturbation theory in our DFT code, with r²SCAN.", "The phonons' mean energy is 25 meV. The atoms' root mean square displacements along one axis at 0 and 300 K are, in pm: Al 5.4 and 10.6; Sb 4.0 and 10.0.", "The thermal expansion is by the quasi-harmonic approximation to first order, in the learned potential PET-OMAD, on a structure that the potential relaxed and DFT didn't. Put on the ground state's own cell, it changes the volume by +0.37% at 0 K and +0.38% at 300 K. In r²SCAN+rVV10 that moves the gap by +5 and +5 meV, with a slope of +0.009 meV/K near 300 K. A second learned potential, PET-MAD, gives its own expansion, likewise of a structure that it relaxed, by which the gap in r²SCAN+rVV10 moves by +5 and +6 meV, with a slope of +0.012 meV/K. Such potentials' expansions are typically 10 to 20% off measurement.", "In all, the gap lies −49 meV from the static crystal's at 0 K, and −128 meV at 300 K. Near 300 K it changes by −0.359 meV/K: −0.368 by vibrations and +0.009 by expansion. With r²SCAN+rVV10's static gap of 1.44 eV, that leaves 1.31 eV at 300 K.", "The phonons were calculated in one supercell, of 54 atoms and with one wave vector for its electrons, and interpolated to a mesh of 32×32×32, with a correction for longer polar waves. Halving that mesh moves the shifts at 0 and 300 K by 1 and 0 meV, and the slope by 0.01 meV/K. Spin–orbit coupling is left out, which with Sb can change an edge and its shift."], "on_the_method": {"caveats": ["A second learned potential, PET-MAD, gives its own expansion, likewise of a structure that it relaxed, by which the gap in r²SCAN+rVV10 moves by +5 and +6 meV, with a slope of +0.012 meV/K. Such potentials' expansions are typically 10 to 20% off measurement."]}}, "run_times": {"this_calculation": ["Our DFT code, r²SCAN single point (2 atoms, 6×6×6 k-mesh): 1 s on 4 vCPUs (Intel Xeon).", "Our DFT code, r²SCAN DFPT permittivity and Born charges with their ground state (2 atoms, 6×6×6 k-mesh, 8×8×8 k-mesh for the field's response in a reduced basis): 19 s on 4 vCPUs (Intel Xeon).", "The learned potential PET-OMAD, relaxation, and quasi-harmonic phonons in supercells (2-atom unit cell): 24 s on 4 vCPUs (AMD EPYC).", "Our DFT code, r²SCAN+rVV10 single point, 7 runs (2 atoms, 9×9×9 k-mesh): 2 s each on 4 vCPUs (Intel Xeon), summing to 14 s.", "Our DFT code, r²SCAN+rVV10 single point with band energies, 8 runs (2 atoms, 6×6×6 k-mesh): from 2 s (bands at 33 k-points) to 2 s (bands at 3 k-points) on 4 vCPUs (Intel Xeon), summing to 16 s.", "The learned potential PET-MAD, relaxation, and quasi-harmonic phonons in supercells (2-atom unit cell): 39 s on 4 vCPUs (AMD EPYC)."]}}